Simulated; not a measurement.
{"formula": "BaHf2O5", "space_group": "C2/m", "property": "point defect", "of": {"defect": "interstitial H"}, "method": {"name": "DD-RSH-CAM supercell at one k-point, with the atoms held where r²SCAN left them after a search in PBEsol, and corrected for its size", "program": "VASP 6.6.1, with our DFT code for the band gap and the permittivities, and pydefect 0.10.1 for the correction", "known_error": "Hydrogen's levels were 0.13 eV from measured ones on average in eight semiconductors, though in wide gaps it came out deep where a shallow state is also seen."}, "notes": ["Charges from +1 to −1 were calculated, in a supercell of 72 atoms whose images lie 9.8 Å apart. There, at one mean-value k-point, away from Γ, VASP relaxed eleven defect structures with PBEsol, and then, with r²SCAN, the best at each charge that the defect held. A relaxation stops, often at its first step in the second functional, once it is predicted to gain under 4 meV more in the first or 8 meV in the second, and that gain is counted. One that runs out of steps may have up to 50 meV left. The size correction (after Kumagai and Oba) uses a static permittivity of 19 to 35 by axis.", "VASP then ran DD-RSH-CAM on four of the defect's structures and on the perfect cell, with the atoms held. Those are the states that were stable in r²SCAN or might become so, and the hybrid hasn't tested any other charge. The valence-band top is the perfect cell's highest level, moved by r²SCAN's step from its k-point to the true top, and the gap of 6.5 eV is DD-RSH-CAM's by our DFT code. These values leave out spin–orbit coupling, which hardly changes the ground state's gap. DD-RSH-CAM's share of exact exchange falls from 100% at short range to 25% at long range, which is the inverse of the crystal's electronic permittivity, and is half way between at 0.3 Å. Where a band edge is made of d levels whose shell isn't full, DD-RSH-CAM's gap can be far too wide: by 1 to 3 eV in the monoxides from MnO to NiO (Liu et al., 2020, J. Phys.: Condens. Matter 32, 015502). In our tests it is 0.7 eV too wide in TiO₂, whose shell is empty, and in LiCoO₂, whose cobalt has no moment, it is 6.5 eV where HSE06 gives 4.2.", "Only its likeliest places were calculated, so a lower one may have been missed. Only the nearest neighbours are listed, so longer bonds may be left out.", "The remaining notes are on the crystal's structure and ground state.", "The gap in r²SCAN is typically 20 to 30% too narrow, by our tests."], "values": {"host_band_gap_eV": 6.5, "stable_charges": [1, -1], "transition_levels": [{"charges": "+1/-1", "above_valence_band_eV": 4.85, "below_conduction_band_eV": 1.65}]}, "structure": {"cell": {"a": 18.239, "b": 4.098, "c": 9.808, "beta": 102.3}, "sites": [["Ba", "2a", 0, 0, 0], ["Ba", "4i", 0.1484, 0, 0.4995], ["Hf", "4i", 0.2919, 0, 0.1292], ["Hf", "4i", 0.3421, 0, 0.8177], ["Hf", "4i", 0.462, 0, 0.2918], ["O", "2d", 0, 0.5, 0.5], ["O", "4i", 0.0379, 0, 0.7226], ["O", "4i", 0.1765, 0, 0.1612], ["O", "4i", 0.2371, 0, 0.8993], ["O", "4i", 0.297, 0, 0.6213], ["O", "4i", 0.3501, 0, 0.3193], ["O", "4i", 0.3872, 0, 0.0605], ["O", "4i", 0.4489, 0, 0.8077]], "relaxed_in": "r²SCAN", "starting_structure": "a guess, made by putting other elements into another crystal's structure, and relaxing or resizing it with learned potentials"}, "ground_state": {"method": "r²SCAN", "program": "our DFT code", "energy_above_hull_meV_per_atom": 93, "magnetic_order": "none"}, "notes_on_the_results": {"notes": ["As the Fermi level rises through the gap, the defect's charge goes from +1 to −1. (+1/−1) lies 4.85 eV above the valence-band top and 1.65 eV below the conduction-band bottom. It takes more than one electron at once (negative U), and there the charge 0 lies 1.04 eV higher.", "Counting from the valence-band top, the study from r²SCAN's energies, in HSE06's gap of 5.1 eV, has (+1/−1) at 3.79 eV. That puts (+1/−1) 1.32 eV below HSE06's conduction-band bottom.", "At a charge of +1, it has 1 O at 0.98 Å. At a charge of −1, it has 1 Hf at 1.94 Å, 2 O at 2.21 to 2.30 Å and 1 Ba at 2.49 Å."]}, "run_times": {"this_property": ["Our DFT code, r²SCAN DFPT permittivity and Born charges with their ground state (24 atoms, 24 k-points, further k-points of its own for the field's response): 41 s on 16 vCPUs (AMD EPYC).", "Our DFT code, RPA@r²SCAN dielectric matrix at one q-point with its ground state (24 atoms, 3 k-points, 1,494 empty bands, 150 eV screening cutoff): 66 s on 16 vCPUs (AMD EPYC).", "Our DFT code, DD-RSH-CAM single point (24 atoms, 25 k-points): 3.0 min on 16 vCPUs (AMD EPYC).", "Our DFT code, DD-RSH-CAM's screened stand-in single point with band energies (24 atoms, 25 k-points, bands at 2 k-points): 4.5 min on 16 vCPUs (AMD EPYC).", "Our DFT code, r²SCAN single point (24 atoms, 24 k-points): 13 s on 4 vCPUs (AMD EPYC).", "Our DFT code, HSE06 single point with band energies (24 atoms, 25 k-points, bands at 2 k-points): 3.7 min on 16 vCPUs (Intel Xeon).", "Our DFT code, r²SCAN single point with band energies (24 atoms, 60 k-points, bands at 4 k-points): 11 s on 16 vCPUs (AMD EPYC).", "Our DFT code, r²SCAN DFPT Γ-point phonons, permittivity and Born charges with their ground state (24 atoms, 24 k-points, further k-points of its own for the field's response): 95 s on 16 vCPUs (AMD EPYC).", "pydefect, finite-size charge corrections, 16 runs: 2 to 3 s each on 4 vCPUs (AMD EPYC), summing to 42 s.", "Its runs, timed or not, include those on the perfect crystal, and the semilocal search for the defect's structures."]}}